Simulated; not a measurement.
{"series": "Cr on Ta's site in different crystals", "what_changes": "the host, in order of its band gap", "about": "These values are gathered from the members' own records, and the series may have further members that aren't given here. A pair of members is compared in the methods that have both. The methods disagree on it if two put it in opposite orders, each by more than any stated margin, and it's otherwise too close to tell if one is within that margin. Signs are counted likewise. A percentage is null where the mean size is within the margin. Agreement between methods doesn't show that they're right.", "quantities": [{"quantity": "the donor level, at which it stops being positive, in eV below the conduction-band bottom", "methods_and_checks": ["Each member is one guest atom in a supercell at one k-point, corrected for the cell's size, and usually by a larger cell in r²SCAN, which in narrow gaps has four. With VASP its structures were searched for in PBEsol and relaxed in r²SCAN, with rVV10 where that is named. The hybrids HSE06 and DD-RSH-CAM, in our DFT code, start mainly from those and from each other's, and r²SCAN's levels are set against HSE06's band edges, so the three aren't independent. Spin–orbit coupling is left out. Where an element has several sites, members may be on different ones. A value that isn't settled is left out, and the members' own records have further doubts. On 104 measured levels r²SCAN was 14% of the gap off on average, which passed our mark. It missed on 3d metals on a site and in Ge. On 105 measured levels HSE06 was 13% of the gap off on average, which passed our mark. It missed on 3d metals on a site, on interstitials and in Ge. On 98 measured levels DD-RSH-CAM was 16% of the gap off on average, which passed our mark. It missed on 3d metals on a site, on interstitials, in Ge, on single acceptors, on interstitial hydrogen and on 3d metals. The tests of the method as it's run here weren't blind: the calculation, and our rules for which values count, were refined after results on those cases had been seen, though nothing was fitted to them. In earlier blind tests against measurement, all three passed our mark on hydrogen and missed it on single donors, and r²SCAN passed it on 3d metals and missed it on single acceptors. A level in the gap is never negative, so the tally of signs says nothing here."], "members": [{"member": "Ta3N5 (Cmcm)", "r²SCAN": 1.5, "HSE06": 1.9, "DD-RSH-CAM": 2.12}, {"member": "SrBi2Ta2O9 (Cmc2_1)", "note": "It isn't settled in DD-RSH-CAM.", "r²SCAN": 2.55, "HSE06": 3.11}, {"member": "Ta2O5 (C2/c)", "note": "It is (+1/−1) in DD-RSH-CAM. In DD-RSH-CAM a state came from a start with a further trapped hole, which r²SCAN wasn't given.", "r²SCAN": 3.15, "HSE06": 3.72, "DD-RSH-CAM": 3.94}], "agreement": {"margin": 0.05, "all methods": {"on_each_member's_sign": {"agree": 3, "disagree": 0}, "on_each_pair's_order": {"agree": 3, "disagree": 0}}, "HSE06 against r²SCAN": {"on_each_member's_sign": {"agree": 3, "disagree": 0}, "on_each_pair's_order": {"agree": 3, "disagree": 0}, "mean_difference": 0.51, "mean_absolute_difference_as_percent_of_the_mean_size": 21.3, "mean_absolute_difference_in_changes_between_members_as_percent_of_their_mean_size": 10.3}, "DD-RSH-CAM against r²SCAN": {"on_each_member's_sign": {"agree": 2, "disagree": 0}, "on_each_pair's_order": {"agree": 1, "disagree": 0}, "mean_difference": 0.705, "mean_absolute_difference_as_percent_of_the_mean_size": 30.3, "mean_absolute_difference_in_changes_between_members_as_percent_of_their_mean_size": 10.3}}}, {"quantity": "the acceptor level, at which it turns negative, in eV above the valence-band top", "methods_and_checks": ["Each member is one guest atom in a supercell at one k-point, corrected for the cell's size, and usually by a larger cell in r²SCAN, which in narrow gaps has four. With VASP its structures were searched for in PBEsol and relaxed in r²SCAN, with rVV10 where that is named. The hybrids HSE06 and DD-RSH-CAM, in our DFT code, start mainly from those and from each other's, and r²SCAN's levels are set against HSE06's band edges, so the three aren't independent. Spin–orbit coupling is left out. Where an element has several sites, members may be on different ones. A value that isn't settled is left out, and the members' own records have further doubts. On 104 measured levels r²SCAN was 14% of the gap off on average, which passed our mark. It missed on 3d metals on a site and in Ge. On 105 measured levels HSE06 was 13% of the gap off on average, which passed our mark. It missed on 3d metals on a site, on interstitials and in Ge. On 98 measured levels DD-RSH-CAM was 16% of the gap off on average, which passed our mark. It missed on 3d metals on a site, on interstitials, in Ge, on single acceptors, on interstitial hydrogen and on 3d metals. The tests of the method as it's run here weren't blind: the calculation, and our rules for which values count, were refined after results on those cases had been seen, though nothing was fitted to them. In earlier blind tests against measurement, all three passed our mark on hydrogen and missed it on single donors, and r²SCAN passed it on 3d metals and missed it on single acceptors. A level in the gap is never negative, so the tally of signs says nothing here."], "members": [{"member": "Ta3N5 (Cmcm)", "r²SCAN": 0.99, "HSE06": 0.69, "DD-RSH-CAM": 0.44}, {"member": "SrBi2Ta2O9 (Cmc2_1)", "note": "It isn't settled in DD-RSH-CAM.", "r²SCAN": 1.79, "HSE06": 1.34}, {"member": "Ta2O5 (C2/c)", "note": "It is (+1/−1) in DD-RSH-CAM. In DD-RSH-CAM a state came from a start with a further trapped hole, which r²SCAN wasn't given.", "r²SCAN": 2.04, "HSE06": 1.6, "DD-RSH-CAM": 1.7}], "agreement": {"margin": 0.05, "all methods": {"on_each_member's_sign": {"agree": 3, "disagree": 0}, "on_each_pair's_order": {"agree": 3, "disagree": 0}}, "HSE06 against r²SCAN": {"on_each_member's_sign": {"agree": 3, "disagree": 0}, "on_each_pair's_order": {"agree": 3, "disagree": 0}, "mean_difference": -0.397, "mean_absolute_difference_as_percent_of_the_mean_size": 24.7, "mean_absolute_difference_in_changes_between_members_as_percent_of_their_mean_size": 14.3}, "DD-RSH-CAM against r²SCAN": {"on_each_member's_sign": {"agree": 2, "disagree": 0}, "on_each_pair's_order": {"agree": 1, "disagree": 0}, "mean_difference": -0.445, "mean_absolute_difference_as_percent_of_the_mean_size": 29.4, "mean_absolute_difference_in_changes_between_members_as_percent_of_their_mean_size": 20.0}}}]}